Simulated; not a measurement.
{"formula": "K2Pu2O7", "space_group": "C2/c", "property": "a calculation that gave no result", "of": {"calculation": "the phonons' Boltzmann equation", "settings": {"functional": "r2SCAN", "temperature": 300, "grain": 100}}, "method": {"name": "the phonons' Boltzmann equation, for the crystal as relaxed in r²SCAN", "program": "dft"}, "notes": ["The remaining notes are on the crystal's structure and ground state.", "A partly filled 5f shell has several states in r²SCAN, and a calculation can end in one that is up to 0.1 eV per atom above the lowest, with another gap and another ranking of the magnetic orders. An order of the 5f electrons can distort a crystal far more here than it really does: in our tests it strained a cubic one by 3.5%.", "r²SCAN puts the filled 5f levels of plutonium too high and the empty ones too low, so the real gap may be much wider than r²SCAN's, as it was by 1.5 to 2 eV in our tests of three dioxides.", "r²SCAN can choose the wrong magnetic order, or give one to a crystal that really has none."], "caution": "The crystal's structure or ground state is in some doubt; see the notes after the results.", "structure": {"cell": {"a": 13.639, "b": 8.091, "c": 8.085, "beta": 125.67}, "sites": [["K", "4a", 0, 0, 0], ["K", "4c", 0.25, 0.25, 0], ["Pu", "4b", 0, 0.5, 0], ["Pu", "4d", 0.25, 0.25, 0.5], ["O", "4e", 0, 0.5787, 0.25], ["O", "8f", 0.1203, 0.3338, 0.1604], ["O", "8f", 0.1364, 0.319, 0.5849], ["O", "8f", 0.168, 0.0541, 0.4137]], "relaxed_in": "r²SCAN", "starting_structure": "a calculated one from the Alexandria database"}, "ground_state": {"method": "r²SCAN", "program": "dft", "energy_above_hull_meV_per_atom": 40, "magnetic_order": "ferromagnetic", "kind_of_order_is_decided_in_this_method": false}, "notes_on_the_results": {"notes": ["The conductivity isn't settled, since in 1 of the first 2 pairs of displaced supercells the electrons settled with other magnetic moments than the crystal's at rest.", "The remaining notes are on the crystal's structure and ground state.", "The crystal's relaxation began in space group Imma with 22 atoms in the primitive cell, and didn't keep that symmetry.", "The crystal lies 40 meV per atom above another structure of this formula, one built by analogy with a form of K₂U₂O₇, in space group P-1.", "The ground state's moments on plutonium are the spins alone, without the orbital moments that spin–orbit coupling brings. The real moments on plutonium, and their order, may be quite different, or they may vanish.", "The magnetic order is undecided, since an order that lay near or below parallel spins in rougher runs has no final run on this structure."]}, "run_times": {"this_calculation": ["Drawing of randomly displaced supercells: 2 s on 4 vCPUs (AMD EPYC).", "r²SCAN single point, with its SCF unconverged, 2 runs (220 atoms, 4 k-points, spin-polarised): 28 to 34 min each on 32 vCPUs.", "r²SCAN single point, with its SCF unconverged, 2 runs (132 atoms, 4 k-points, spin-polarised): 18 to 24 min each on 16 vCPUs (Intel Xeon).", "r²SCAN single point, out of memory, 2 runs (220 atoms, 4 k-points, spin-polarised): 1 to 2 s each on 32 vCPUs (Intel Xeon).", "r²SCAN single point, 4 runs (4 k-points, spin-polarised): from 47 min (220 atoms) to 93 min (132 atoms) on 32 vCPUs, summing to 4.9 h.", "Together these used 201 vCPU-hours."]}}